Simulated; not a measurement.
{"formula": "Dy3FeO6", "space_group": "Cmc2_1", "property": "Mössbauer parameters", "of": {"nucleus": "57Fe"}, "method": {"name": "r²SCAN", "program": "our DFT code", "known_error": ""}, "notes": ["The parameters are for atoms at rest. Velocities are for the γ ray of 14.41 keV. They are calculated without the U, on the structure and in the magnetic order that r²SCAN+U gave. The splitting has the sign of eQVzz, for the excited level's tabulated quadrupole moment Q of +160 mb (Stone, IAEA, INDC(NDS)-0833, 2021).", "The isomer shift is against α-iron, at room temperature, from the density at the nucleus by a straight line that is fitted to the measured shifts of 37 sites. It puts iron(III) oxides about 0.1 mm/s too high, and high-spin iron(II) salts as much too low. A negative field opposes the moment. The field isn't given as a value for a crystal with a gap, or with O, S, F, Cl or Br, since in high-spin iron(III) salts the functional gives only about 55% of the measured one, and in high-spin iron(II) salts the orbital and dipolar parts, which are left out, can cancel most of it. Any hyperfine field from the 4f moments of Dy is left out.", "The gradients are those of the magnetic state, whose order, uneven filling of the orbitals or slight distortion can give a site a gradient or an asymmetry that the structure's symmetry forbids.", "The remaining notes are on the crystal's structure and ground state.", "Dy is calculated as trivalent, with its 4f electrons held in the core, so their moment and levels are left out. Its PAW file is pslibrary's, regenerated with an added f projector that was set by agreement with VASP.", "In our tests on oxides, the gap in r²SCAN with a U missed measured ones by 0.5 eV on average, and was about as often too wide as too narrow.", "r²SCAN+U can choose the wrong magnetic order, or give one to a crystal that really has none."], "values": {"sites": {"Fe": {"isomer_shift_mm_per_s": 0.26, "quadrupole_splitting_mm_per_s": -0.89, "Vzz_1e21_V_per_m2": -5.32, "asymmetry": 0.13, "Vzz_axis": "towards a neighbouring O", "contact_hyperfine_field_T": null, "spin_moment_in_atomic_sphere_μB": 3.63}}}, "structure": {"cell": {"a": 8.823, "b": 11.06, "c": 5.432}, "sites": [["Dy", "4a", 0, 0.1022, 0], ["Dy", "8b", 0.1927, 0.3948, 0.0478], ["Fe", "4a", 0, 0.3077, 0.5765], ["O", "4a", 0, 0.2831, 0.2336], ["O", "4a", 0, 0.4622, 0.7322], ["O", "8b", 0.1586, 0.2363, 0.7586], ["O", "8b", 0.1606, 0.0163, 0.2741]], "relaxed_in": "r²SCAN+U (U = 2.5 eV on Fe)", "starting_structure": "a calculated one from the Open Quantum Materials Database"}, "ground_state": {"method": "r²SCAN+U", "program": "our DFT code", "energy_above_hull_meV_per_atom": 15, "magnetic_order_without_4f_moments": "ferromagnetic"}, "notes_on_the_results": {"notes": ["At Fe the calculation gives a contact hyperfine field of −20.5 T.", "By Löwdin's projections, Fe's d orbitals hold 5.97 electrons, and dxy + dx²−y² − (dxz + dyz)/2 − dz² is −0.02, with z along the axis of Vzz. These counts move charge from anions to cations, so they compare only between sites with like neighbours, and to about 0.03 electron. A positive imbalance makes Vzz more positive, but uneven p orbitals, which aren't counted, often outweigh it."]}, "run_times": {"this_property": ["Our DFT code, r²SCAN single point (20 atoms, 48 k-points, spin-polarised): 19 s on 4 vCPUs (AMD EPYC).", "Our DFT code, r²SCAN single point (20 atoms, 180 k-points, spin-polarised): 31 s on 16 vCPUs (Intel Xeon).", "Our DFT code, r²SCAN single point with electric field gradients (20 atoms, 180 k-points, spin-polarised): 20 s on 16 vCPUs (AMD EPYC).", "Our DFT code, r²SCAN single point (20 atoms, 180 k-points, spin-polarised): 66 s on 16 vCPUs (Intel Xeon).", "Together these used 32 vCPU-minutes."]}}